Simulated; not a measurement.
{"formula": "CaPb3I8", "space_group": "R-3m", "property": "orbital make-up of the electronic states", "method": {"name": "r²SCAN+rVV10, with Löwdin's projections of the states", "program": "our DFT code", "known_error": "In our tests on 61 crystals, our DFT code and VASP agreed within 0.05 eV on a centre and 1 point on a share nine times in ten, but another choice of orbitals often changes a share by 10 to 60% of itself, and typically moves a centre by 0.1 eV, or by 0.3 for an early metal's d and 0.7 for a metal's p."}, "notes": ["Our DFT code projects the states on free atoms' orbitals, made orthogonal by Löwdin's method, and our own script averages over energy, so counts and shares are approximate.", "A shell's centre is the mean energy of the middle 80% of its filled states, over all its element's atoms, and its marks are the means around their 10% and 90% points. Its count includes its share of the bonds, so a formally empty shell has one too.", "Energies are from the valence-band top, and states are counted down to −17 eV. A shell may have gaps between its marks, so its centre is a mean and needn't be a level. Weight in a distant band can pull a mark far out, and the centre too.", "The shares of the highest filled and the lowest empty state are means over any states that are degenerate with them. Those within 0.3 eV can differ, since a flatter band nearby can outweigh that state.", "The rest of the states lies in shells that aren't named, such as most elements' outer s, or in no orbital, as between the atoms. Most metals' empty p shells aren't projected on, so their neighbours' counts and shares take in part of that weight.", "The empty d shell of Ca is projected on for the shares, and not for the counts.", "The d shell of Ca is wide enough to take in part of the neighbours' states, so its weight in the filled states can be too high.", "These states are calculated without spin–orbit coupling, which would split I 5p and Pb 6p.", "The remaining notes are on the crystal's structure and ground state.", "Without spin–orbit coupling, the gap in r²SCAN+rVV10 of a halide of Tl or Pb is typically about 10% too narrow.", "With spin–orbit coupling a gap in r²SCAN+rVV10 is usually too narrow, so it needn't be nearer the real one than the gap without."], "values": {"filled_shells": {"Pb 6s": {"electrons_per_atom": 2.0, "centre_eV": -6.87, "lower_mark_eV": -8.5, "upper_mark_eV": -1.3}, "Pb 6p": {"electrons_per_atom": 1.6, "centre_eV": null, "lower_mark_eV": null, "upper_mark_eV": -1.5}, "I 5p": {"electrons_per_atom": 5.4, "centre_eV": -1.58, "lower_mark_eV": -2.8, "upper_mark_eV": -0.6}}, "shares_within_0.3_eV_of_the_valence_band_top_percent": {"I 5p": 84, "Pb 6s": 14, "Pb 6p": 1, "the rest": 1}, "shares_within_0.3_eV_of_the_conduction_band_bottom_percent": {"Pb 6p": 78, "I 5p": 8, "the rest": 15}, "shares_of_the_highest_filled_state_percent": {"I 5p": 84, "Pb 6s": 14, "the rest": 2}, "shares_of_the_lowest_empty_state_percent": {"Pb 6p": 80, "I 5p": 3, "the rest": 17}}, "structure": {"cell": {"a": 4.537, "c": 84.577}, "sites": [["Ca", "3a", 0, 0, 0], ["Pb", "3b", 0, 0, 0.5], ["Pb", "6c", 0, 0, 0.4162], ["I", "6c", 0, 0, 0.0605], ["I", "6c", 0, 0, 0.1443], ["I", "6c", 0, 0, 0.228], ["I", "6c", 0, 0, 0.3128]], "relaxed_in": "r²SCAN+rVV10", "starting_structure": "a calculated one, made by putting other elements into a structure from the Materials Project or the Crystallography Open Database and relaxing it with the learned potential PET-OMat"}, "ground_state": {"method": "r²SCAN+rVV10", "program": "our DFT code", "energy_above_hull_meV_per_atom": 1, "magnetic_order": "none"}, "notes_on_the_results": {"notes": ["Part of Pb 6p lies far down, among the s bands, which pull its lower mark down to −11.2 eV, and can pull its centre too, which comes out at −3.19 eV, so neither is given as a value."]}, "run_times": {"this_property": ["Our DFT code, r²SCAN+rVV10 single point with density of states, 2 runs (12 atoms, 7×7×7 k-mesh, 14×14×14 k-mesh for the density of states): 1.9 to 2.4 min each on 16 vCPUs (Intel Xeon).", "Of these, the runs added for the analysis of the shells (methods run: r²SCAN+rVV10) used 30 vCPU-minutes.", "Of these, the runs added for the analysis of the band edges (methods run: r²SCAN+rVV10) used 38 vCPU-minutes.", "A calculation may also rest on runs that weren't added for it."]}}